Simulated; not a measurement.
{"formula": "GaAs", "space_group": "F-43m", "property": "the optical frequencies, with the atoms that move in each", "method": {"name": "lattice dynamics at Γ, starting from the crystal as relaxed in PBE", "program": "our DFT code", "run_in": "PBE", "as_run": ["Our DFT code calculated the vibrations at Γ by perturbation theory in PBE, for the relaxed crystal."], "in_general": "The harmonic frequencies at the zone centre of the primitive cell are calculated in the ground state's own method and magnetic order, for a metal or an insulator. They leave out the longitudinal shift, anharmonicity and the rest of the zone, so they can't show that a crystal is stable. Against 15 or more crystals' measurements, r²SCAN's and HSE06's highest frequency was typically 2 or 3% off, more if soft. Our DFT code gives the force constants, or VASP the forces on displaced atoms, from which our own scripts take them. The scripts impose the crystal's symmetry and the acoustic sum rule, and find the modes."}, "notes": ["Our DFT code calculated the vibrations at Γ by perturbation theory in PBE, for the relaxed crystal."], "structure": {"cell": {"a": 5.744}, "sites": [["Ga", "4a", 0, 0, 0], ["As", "4c", 0.25, 0.25, 0.25]], "relaxed_in": "PBE", "starting_structure": "a measured one from the Crystallography Open Database"}, "values": {"lowest_optical_vibration_at_Γ_in_cm⁻¹": 252, "highest_vibration_at_Γ_without_the_longitudinal_shift_in_cm⁻¹": 252}, "notes_on_the_results": {"notes": ["Optical vibrations at Γ in cm⁻¹: 252 (×3). Its kinetic energy is 52% Ga and 48% As. In a polar crystal these are the transverse frequencies.", "Each element's frequency in cm⁻¹, if one of its atoms moved in every primitive cell, all in step, with the other atoms held, as a root mean square over sites and directions: Ga 182 and As 175. The root mean square of all the frequencies at Γ, with the three acoustic ones as zero, is 178 cm⁻¹."]}, "run_times": {"this_calculation": ["Our DFT code, PBE DFPT Γ-point phonons with their ground state (2 atoms, 9×9×9 k-mesh): 11 s on 4 vCPUs (Intel Xeon)."]}}